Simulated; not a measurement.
{"formula": "Y2IrPtSi4", "space_group": "Amm2", "property": "orbital make-up of the electronic states", "method": {"name": "r²SCAN, with Löwdin's projections of the states", "program": "our DFT code", "known_error": "In our tests on 61 crystals, our DFT code and VASP agreed within 0.05 eV on a centre and 1 point on a share nine times in ten, but another choice of orbitals often changes a share by 10 to 60% of itself, and typically moves a centre by 0.1 eV, or by 0.3 for an early metal's d and 0.7 for a metal's p."}, "notes": ["Our DFT code projects the states on free atoms' orbitals, made orthogonal by Löwdin's method, and our own script averages over energy, so counts and shares are approximate.", "A shell's centre is the mean energy of the middle 80% of its filled states, over all its element's atoms, and its marks are the means around their 10% and 90% points. Its count includes its share of the bonds, so a formally empty shell has one too.", "Energies are from the Fermi level, and states are counted down to −12 eV, or −17 for Y 4d and Si 3p. A shell may have gaps between its marks, so its centre is a mean and needn't be a level. Weight in a distant band can pull a mark far out, and the centre too.", "Densities of states are of both spins, and are converged to about 5%, except beside narrow peaks and in dips. Those at the Fermi level are averaged over about 0.1 eV, so beside a steep edge they take in its tail.", "The rest of the states lies in shells that aren't named, such as most elements' outer s, or in no orbital, as between the atoms. Most metals' empty p shells aren't projected on, so their neighbours' counts and shares take in part of that weight.", "The d shell of Y is wide enough to take in part of the neighbours' states, so its weight in the filled states and at the Fermi level can be too high.", "These states are calculated without spin–orbit coupling, which would split Ir 5d and Pt 5d."], "values": {"filled_shells": {"Y 4d": {"electrons_per_atom": 2.1, "centre_eV": -2.75, "lower_mark_eV": -8.2, "upper_mark_eV": -0.4}, "Ir 5d": {"electrons_per_atom": 8.1, "centre_eV": -3.65, "lower_mark_eV": -6.1, "upper_mark_eV": -1.4}, "Pt 5d": {"electrons_per_atom": 8.9, "centre_eV": -4.78, "lower_mark_eV": -6.8, "upper_mark_eV": -2.6}, "Si 3p": {"electrons_per_atom": 2.9, "centre_eV": -3.99, "lower_mark_eV": -7.8, "upper_mark_eV": -0.9}}, "states_at_the_fermi_level_per_eV_per_atom": 0.32, "mean_states_per_eV_per_atom_in_ranges_from_the_fermi_level": {"−1.5 to 0 eV": 0.48, "−0.3 to 0 eV": 0.36, "0 to 0.3 eV": 0.31, "0 to 1.5 eV": 0.28}, "shares_at_the_fermi_level_percent": {"Y 4d": 34, "Si 3p": 32, "Ir 5d": 11, "Pt 5d": 6, "the rest": 17}, "states_at_the_fermi_level_per_eV_per_atom_of_its_element": {"Y 4d": 0.44, "Ir 5d": 0.28, "Pt 5d": 0.16, "Si 3p": 0.21}}, "structure": {"cell": {"a": 4.166, "b": 4.131, "c": 16.723}, "sites": [["Y", "2a", 0, 0, 0], ["Y", "2b", 0.5, 0, 0.2094], ["Ir", "2a", 0, 0, 0.7833], ["Pt", "2b", 0.5, 0, 0.4311], ["Si", "2a", 0, 0, 0.355], ["Si", "2a", 0, 0, 0.6435], ["Si", "2b", 0.5, 0, 0.5719], ["Si", "2b", 0.5, 0, 0.8534]], "relaxed_in": "r²SCAN", "starting_structure": "a calculated one from the Open Quantum Materials Database"}, "ground_state": {"method": "r²SCAN", "program": "our DFT code", "energy_above_hull_meV_per_atom": 22, "magnetic_order": "none"}, "notes_on_the_results": {"notes": ["Within 1.5 eV of the Fermi level the density of states, per eV and atom and averaged over about 0.1 eV, is highest (0.57) at −0.95 eV. Within 1.5 eV of the Fermi level it is lowest (0.23) at +1.25 eV."]}, "run_times": {"this_property": ["Our DFT code, r²SCAN single point with density of states (8 atoms, 9×9×9 k-mesh, 16×16×16 k-mesh for the density of states): 45 s on 16 vCPUs (AMD EPYC)."]}}